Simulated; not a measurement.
{"formula": "Sr2MgIr", "space_group": "R3m", "property": "one free layer's structure and bands, and the energy to peel it off the crystal", "method": {"name": "r²SCAN+rVV10", "program": "dft", "known_error": "In our tests its exfoliation energies lay within the wide scatter of measurements for three crystals and 35% under the one measurement for a fourth, and of gapless layers only graphene has been compared, whose work function it put 0.3 eV too low."}, "notes": ["The layer's values leave out spin–orbit coupling.", "The layer was relaxed with about 14 Å of vacuum between its images, keeping its symmetry, and wasn't tested for distortions or unstable vibrations. Its cell is converged to about 0.3% by its stress, with any steps made between relaxations in fixed cells.", "The space group and the ground state are the bulk crystal's, as are the sizes of the errors in the later notes, though their warnings about the method hold for the layer too."], "caution": "Some of these results are doubtful; see the notes after them.", "values": {"exfoliation_energy_meV_per_Å2": 29.8, "exfoliation_energy_meV_per_atom": 130, "layer_band_gap_eV": 0.0, "layer_states_at_fermi_level_per_eV_per_atom": 0.68, "layer_work_function_eV": 2.87, "layer_magnetic_order": "none", "layer_thickness_between_outermost_nuclei_Å": 3.91, "layer_strain_when_freed_percent": 0.3, "layer_spacing_in_the_crystal_Å": 7.85, "shortest_contact_between_layers_Å": 4.65}, "structure": {"free_layer": {"layer_group_in_its_standard_setting": "p-6m2", "cell": {"a": 4.497, "b": 4.497, "gamma": 120.0}, "columns": ["element", "x", "y", "height_Å"], "atoms": [["Sr", 0.0, 0.0, -1.955], ["Sr", 0.0, 0.0, 1.955], ["Mg", 0.3333, 0.6667, 0.0], ["Ir", 0.6667, 0.3333, 0.0]], "relaxed_in": "r²SCAN+rVV10"}, "bulk_crystal": {"cell": {"a": 4.485, "c": 23.562}, "sites": [["Sr", "3a", 0, 0, 0], ["Sr", "3a", 0, 0, 0.1693], ["Mg", "3a", 0, 0, 0.4179], ["Ir", "3a", 0, 0, 0.7516]], "relaxed_in": "r²SCAN+rVV10", "starting_structure": "a calculated one from the Alexandria database"}}, "ground_state": {"method": "r²SCAN+rVV10", "program": "dft", "energy_above_hull_meV_per_atom": 73, "magnetic_order": "none"}, "notes_on_the_results": {"notes": ["Those differ slightly, which adds to the error of any difference between the runs, and can by itself fail a check.", "The shortest contact between the crystal's layers is Sr–Sr, which may be partly a chemical bond, unlike those in the van der Waals crystals of our tests."]}, "run_times": {"this_property": ["r²SCAN+rVV10 single point (4 atoms, 1,521 k-points): 59 s on 4 vCPUs (Intel Xeon).", "r²SCAN+rVV10 single point (4 atoms, 1,521 k-points): 33 s on 16 vCPUs (Intel Xeon).", "r²SCAN+rVV10 single point, 4 runs (4 atoms, 169 k-points, cell with vacuum): from 26 s to 2.2 min (spin-polarised) on 4 vCPUs (Intel Xeon), summing to 4.7 min.", "r²SCAN+rVV10 relaxation in a fixed cell, 3 runs (4 atoms, 169 k-points, cell with vacuum, 3 steps): 80 s to 1.7 min each on 4 vCPUs (Intel Xeon), summing to 4.4 min.", "r²SCAN+rVV10 single point with band energies (4 atoms, 169 k-points, bands at 90 k-points, cell with vacuum): 80 s on 4 vCPUs (Intel Xeon).", "Together these used 54 vCPU-minutes."]}}